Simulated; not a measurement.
{"formula": "NbSiAs", "space_group": "P4/nmm", "property": "dilute substitutional solute", "of": {"solute": "Sb"}, "method": {"name": "r²SCAN supercell, relaxed in a fixed cell and corrected for its strain", "program": "dft", "known_error": "In pure non-magnetic metals, plain r²SCAN missed 22 measured heats of solution by 0.13 eV on average and up to 0.5, 32 changes of volume by 0.6 Å³ and up to 3.8, with transition metals' the worst, and 18 bindings with a vacancy by 0.07 eV and up to 0.2, and all three heats at saturation were 0.3 to 0.7 eV too high; no compound was checked."}, "notes": ["One atom of Sb took the place of one of As or Si or Nb in a supercell of 48 atoms that repeats every 9.9 Å, and the atoms were relaxed in the fixed cell. Each of three unlike sites was calculated."], "structure": {"origin_choice": 2, "cell": {"a": 3.503, "c": 7.922}, "sites": [["Nb", "2c", 0.25, 0.25, 0.2542], ["Si", "2a", 0.75, 0.25, 0], ["As", "2c", 0.25, 0.25, 0.6134]], "relaxed_in": "r²SCAN", "starting_structure": "a measured one from the Crystallography Open Database"}, "values": {"replaces": "As", "heat_of_solution_from_its_element_eV": 0.19, "chemical_potential_of_the_replaced_atom_for_that_heat_from_its_element_eV": -0.63, "heat_of_solution_at_saturation_eV": 0.27, "change_of_volume_Å3_per_solute_atom": 6.3}, "ground_state": {"method": "r²SCAN", "program": "dft", "energy_above_hull_meV_per_atom": 0, "magnetic_order": "none"}, "notes_on_the_results": {"notes": ["Its heat of solution on As is 0.19 eV, counted from rhombohedral Sb (space group R-3m). That is for the growth of the host that favours the solute most, with a chemical potential, counted from the element at 0 K, of −0.63 eV for As, in equilibrium with solid NbSi₂ from the Materials Project and solid Nb₅Si₃ from the Materials Project. The heat would be 1.73 eV on Si and 4.18 eV on Nb, in the growth that favours each. So those differences needn't be site preferences. The Sb prefers the site of As to that of Si by 1.59 eV where the host is grown poorest in As, and the site of As to that of Si by 1.15 eV where it is poorest in Si or Nb. At saturation the heat on As is 0.27 eV, with chemical potentials, counted from the elements at 0 K, of 0.00 eV for Sb and −0.55 eV for As, in equilibrium with solid NbSiSb (structure by analogy). That heat depends on how stable solid NbSiSb really is, for which only a predicted structure was used. The higher the heat at saturation, the less dissolves.", "With the Sb on As, relaxing moves the nearest atoms: 5 Nb by 0.06 Å outwards; 4 As by under 0.01 Å. The Sb ends 0.06 Å off the site, and as nearest neighbours has 5 Nb at 2.77 to 2.85 Å and 4 As at 3.03 Å. By the cell's stress and the host's bulk modulus, each atom of Sb would swell the crystal by 6.3 Å³, or 39% of a mean atom's volume. For the fixed cell's strain, 0.02 eV has been taken off its energy there. This state has no moments, and no run started with one on the solute.", "On Si the Sb would change the volume by +10.9 Å³, and has 4 Si at 2.59 Å and 4 Nb at 2.74 Å. On Nb it would change the volume by +13.3 Å³, and has 5 As at 2.77 to 2.87 Å and 4 Si at 2.84 Å.", "No site between the atoms was calculated. Each cell was relaxed again after the Sb had been pushed 0.3 Å off its place, so that no symmetry could hold it. That gained no more than 0.02 eV. A lower form may still have been missed. Zero-point motion and the entropy of vibrations are left out."]}, "run_times": {"this_property": ["Choice of a supercell: 3 s on 16 vCPUs (AMD EPYC).", "r²SCAN single point, 3 runs (6 atoms, 1,600 k-points): 13 to 16 s each on 4 vCPUs (AMD EPYC), summing to 44 s.", "r²SCAN single point, 6 runs (48 atoms): from 25 s (3×3×3 k-mesh, spin-polarised) to 58 s (200 k-points) on 16 vCPUs (AMD EPYC), summing to 3.8 min.", "r²SCAN relaxation in a fixed cell, 9 runs (48 atoms, 3×3×3 k-mesh): from 14 s (4 steps) to 73 s (7 steps) on 16 vCPUs (AMD EPYC), summing to 5.4 min.", "Together these used 2.5 vCPU-hours.", "Its runs, timed or not, include those on the perfect crystal, but not any shared ones behind its elements' energies and its competing phases."]}}